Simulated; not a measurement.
{"formula": "NiPd3Zn", "space_group": "C2/m", "property": "electric field gradients and quadrupole couplings", "method": {"name": "r²SCAN", "program": "our DFT code", "known_error": "In our tests on 74 crystals, none a known magnet or with a U, 83 quadrupole couplings lay typically 10% from the measured ones, but small ones can be far off, and in four salts with nearly degenerate d orbitals Fe's Mössbauer splittings were mostly 1.6 to 3 times too large."}, "notes": ["The gradients are for atoms at rest. Vzz is the tensor's principal value of largest size. A coupling is the size of eQVzz/h, for the isotope's tabulated quadrupole moment Q (Stone, IAEA, INDC(NDS)-0833, 2021). A site's number counts its element's sites in the structure's order.", "The gradient at Ni is less sure than the known error says. In our repeats of gradients over 0.3 × 10²¹ V/m² that passed our other checks, our DFT code's and VASP's sizes differed by over a quarter at 17 of 48 sites of Ni and 12 of 44 of Ir, against 4% of all others.", "The gradients are those of the magnetic state, whose order, uneven filling of the orbitals or slight distortion can give a site a gradient or an asymmetry that the structure's symmetry forbids. Where it makes a site's atoms differ, the largest is given. An NQR line leaves out the hyperfine field of that order, which would split it.", "The remaining notes are on the crystal's structure and ground state.", "r²SCAN can give a metal moments that are too large, or that the real one lacks, and can choose the wrong order."], "caution": "Some of these results are doubtful; see the notes after them.", "structure": {"cell": {"a": 14.571, "b": 2.809, "c": 6.933, "beta": 103.62}, "sites": [["Ni", "4i", 0.2135, 0, 0.359], ["Pd", "4i", 0.1984, 0, 0.8435], ["Pd", "4i", 0.4009, 0, 0.9159], ["Pd", "4i", 0.4019, 0, 0.4875], ["Zn", "4i", 0.0162, 0, 0.76]], "relaxed_in": "r²SCAN", "starting_structure": "a calculated one from the Alexandria database"}, "values": {"sites": {"Ni": {"Vzz_1e21_V_per_m2": 1.69, "asymmetry": 0.05, "isotope": "61Ni", "quadrupole_coupling_size_MHz": 6.61, "highest_NQR_line_MHz": 3.31}, "Pd1": {"Vzz_1e21_V_per_m2": 3.11, "asymmetry": 0.3, "isotope": "105Pd", "quadrupole_coupling_size_MHz": 49.6, "highest_NQR_line_MHz": 14.6}, "Pd2": {"Vzz_1e21_V_per_m2": -1.46, "asymmetry": 0.5, "isotope": "105Pd", "quadrupole_coupling_size_MHz": 23.3, "highest_NQR_line_MHz": 6.7}, "Pd3": {"Vzz_1e21_V_per_m2": -1.62, "asymmetry": 0.94, "isotope": "105Pd", "quadrupole_coupling_size_MHz": 25.9, "highest_NQR_line_MHz": 6.91}, "Zn": {"Vzz_1e21_V_per_m2": 2.04, "asymmetry": 0.47, "Vzz_axis": "along b (towards a neighbouring Zn)", "isotope": "67Zn", "quadrupole_coupling_size_MHz": 6.03, "highest_NQR_line_MHz": 1.74}}}, "ground_state": {"method": "r²SCAN", "program": "our DFT code", "energy_above_hull_meV_per_atom": 41, "magnetic_order": "ferromagnetic"}, "notes_on_the_results": {"notes": ["The gradient at Pd1, Pd2 and Pd3 is what is left of large parts that cancel. In our repeats of gradients over 0.3 × 10²¹ V/m² that passed our other checks, our DFT code's and VASP's sizes differed by over a quarter at 3 of 36 sites of Pd and 12 of 55 of Pt.", "At Ni, Pd1, Pd2 and Pd3, a coarser mesh of k-points may change the gradient by up to a quarter, or by 0.04 × 10²¹ V/m² where it is small.", "Where the asymmetry is near 1, Vzz's sign and axis say little."]}, "run_times": {"this_property": ["Our DFT code, r²SCAN single point with electric field gradients, 2 runs (10 atoms, spin-polarised): 2.6 min (1,536 k-points) and 3.8 min (3,000 k-points) on 16 vCPUs (AMD EPYC)."]}}